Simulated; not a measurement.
{"formula": "FeAs", "space_group": "P6_3/mmc", "property": "electric field gradients and quadrupole couplings", "method": {"name": "r²SCAN", "program": "dft", "known_error": "In our tests on 74 crystals, none a known magnet or with a U, 83 quadrupole couplings lay typically 10% from the measured ones, but small ones can be far off, and in four salts with nearly degenerate d orbitals Fe's Mössbauer splittings were mostly 1.6 to 3 times too large."}, "notes": ["The gradients are for atoms at rest. Vzz is the tensor's principal value of largest size. A coupling is the size of eQVzz/h, for the isotope's tabulated quadrupole moment Q (Stone, IAEA, INDC(NDS)-0833, 2021).", "The gradients are those of the magnetic state, whose order, uneven filling of the orbitals or slight distortion can give a site a gradient or an asymmetry that the structure's symmetry forbids. Where it makes a site's atoms differ, the largest is given. An NQR line leaves out the hyperfine field of that order, which would split it.", "The remaining notes are on the crystal's structure and ground state.", "r²SCAN puts the magnetic metals Cr, Fe and Co too low in energy beside many of their compounds, so one that has been made can seem unstable, most of all where that element is among its competing phases.", "r²SCAN can give a metal moments that are too large, or that the real one lacks, and can choose the wrong order."], "caution": "Some of these results are doubtful; see the notes after them.", "structure": {"cell": {"a": 3.715, "c": 5.043}, "sites": [["Fe", "2a", 0, 0, 0], ["As", "2c", "1/3", "2/3", 0.25]], "relaxed_in": "r²SCAN", "starting_structure": "a calculated one from the Open Quantum Materials Database"}, "values": {"sites": {"Fe": {"Vzz_1e21_V_per_m2": -2.6, "asymmetry": 0.3}, "As": {"Vzz_1e21_V_per_m2": 5.13, "asymmetry": 0.95, "Vzz_axis": "along c", "isotope": "75As", "quadrupole_coupling_size_MHz": 38.6, "highest_NQR_line_MHz": 22.0}}}, "ground_state": {"method": "r²SCAN", "program": "dft", "energy_above_hull_meV_per_atom": 48, "magnetic_order": "antiferromagnetic"}, "notes_on_the_results": {"notes": ["By Löwdin's projections, As's p orbital along the axis of Vzz holds 1.22 electrons, and the two across it 1.28 each on average. These counts move charge from anions to cations, so they compare only between sites with like neighbours, and to about 0.03 electron. In our tests an imbalance of under 0.2 electron followed the gradient poorly.", "At Fe, a coarser mesh of k-points may change the gradient by up to a quarter, or by 0.04 × 10²¹ V/m² where it is small.", "Where the asymmetry is near 1, Vzz's sign and axis say little.", "The remaining notes are on the crystal's structure and ground state.", "Another structure of this formula, a measured one (COD 9007667) in space group Pnma, lies 48 meV per atom below the crystal.", "In its magnetic order, a distortion strains the crystal by up to 1.7% and shifts atoms by up to 0.05 Å, which is averaged out in the structure that is given."]}, "run_times": {"this_property": ["r²SCAN single point with electric field gradients, 2 runs (16 atoms, spin-polarised): 32 s (350 k-points) and 67 s (756 k-points) on 16 vCPUs (AMD EPYC).", "r²SCAN single point (16 atoms, 1,300 k-points, spin-polarised): 2.0 min on 16 vCPUs (AMD EPYC).", "Together these used 58 vCPU-minutes."]}}